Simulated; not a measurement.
{"formula": "TbMgCo4", "space_group": "F-43m", "property": "magnetic moments under pressure", "method": {"name": "r²SCAN, from cells of slightly less and more volume with the shape and atoms relaxed, at 0 K", "program": "our DFT code", "known_error": "In our tests of r²SCAN on three strongly magnetic metals, the net moment's fall with pressure was within 12% of the measured one in two of them, but three times too small in YFe₂, and in 29 crystals whose d ln m/d ln V was 1 or more, another meta-GGA found no magnetic order in half, and typically differed by a factor of two in the rest; none of those tests used our PAW files with 4f in the core."}, "notes": ["The remaining notes are on the crystal's structure and ground state.", "Tb is calculated as trivalent, with its 4f electrons held in the core, so their moment and levels are left out. Its PAW file is pslibrary's, regenerated with an added f projector that was set by agreement with VASP.", "r²SCAN puts the magnetic metals Cr, Fe and Co too low in energy beside many of their compounds, so one that has been made can seem unstable, most of all where that element is among its competing phases.", "r²SCAN can give a metal moments that are too large, or that the real one lacks, and can choose the wrong order."], "caution": "Some of these results are doubtful; see the notes after them.", "values": {"log_moment_slope_with_log_volume": 0.9, "hydrostatic_bulk_modulus_GPa": 121}, "structure": {"cell": {"a": 7.016}, "sites": [["Tb", "4a", 0, 0, 0], ["Mg", "4c", 0.25, 0.25, 0.25], ["Co", "16e", 0.6252, 0.6252, 0.6252]], "relaxed_in": "r²SCAN", "starting_structure": "a calculated one from the Materials Project"}, "ground_state": {"method": "r²SCAN", "program": "our DFT code", "energy_above_hull_meV_per_atom": 24, "magnetic_order_without_4f_moments": "ferromagnetic"}, "notes_on_the_results": {"notes": ["With 2% less and more volume (steps of 0.02 in ln V), and the shape and atoms relaxed, in the same magnetic order, the pressure changes by +2.52 and −2.30 GPa, which is a bulk modulus of 121 GPa.", "The integral of the spin density's size, which is 1.37 μB per atom, changes by −1.82% when squeezed and by +1.80% when stretched, so d ln m/d ln V is 0.90. The net moment changes by −0.099 and +0.106 μB per formula unit.", "Its elastic constants didn't settle whether the structure is mechanically stable, and these results are for it with its symmetry kept."]}, "run_times": {"this_property": ["Our DFT code, r²SCAN relaxation in a fixed cell, 3 runs (6 atoms, 1,024 k-points, spin-polarised): from 10 s (1 step) to 15 s (3 steps) on 16 vCPUs (AMD EPYC), summing to 38 s."]}}